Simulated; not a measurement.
{"material": "P-6m2 MoP(0001) on P6₃/mcm Zr₅Al₃C(0001)", "family": "joints between two conductors", "design": {"substrate": "Zr5Al3C", "film": "MoP", "fit": 1}, "method": "One abrupt interface between two stoichiometric slabs in vacuum, at 0 K, with the film strained to the substrate. Indices are on the axes of each space group's standard setting. Each crystal was relaxed beforehand in r²SCAN+rVV10 in VASP. The learned potential PET-MAD ranked its faces and endings, and with D3 chose the arrangement, and but for magnetic metals and some other magnets set the film's thinning and inner displacements and each slab's far face, which DFT holds as they are. r²SCAN+rVV10 in our DFT code (PAW, 480 eV, dipole correction) relaxed up to 6 Å on each side of the interface, and the same atoms of each slab alone, for up to three pairs of endings. The values are those of the pair with the highest work of separation less the cost of its two cuts, which is the potential's less what the bare slabs gain in DFT.", "check_against_measurements": {"summary": "The works were compared with published values for 30 pairs. The 6 pairs of solid elements, whose values rest on estimated surface energies, were 0.27 J/m² off (root mean square), but the 24 of a metal on a carbide, nitride or boride, mostly measured as liquid drops and then raised by 28% (the median by which the solid metals' calculated surface energies exceed their liquids' measured surface tensions), were 1.3 J/m² too high on average, and their differences hardly beat predicting none (1.15 against 1.26 J/m²). The work functions of 41 faces, nearly all of elements, were 0.31 eV off, and 0.11 eV too low on average. Works between other compounds, and the distance, are unchecked. About a fifth of the library was added after this comparison: most of its magnets, ordered alloys and semimetals, every crystal of over 24 atoms, and those with Pr, Nd or a noble gas.", "properties": {"work of separation": {"bar": "missed, with an error in a change of 1.18 J/m², against a bar of 0.45 and 1.44 for predicting no change", "least_change_taken_as_resolved": "1.45 J/m²"}, "contact potential": {"bar": "missed, with an error in a change of 0.41 eV, against a bar of 0.30 and 0.82 for predicting no change", "least_change_taken_as_resolved": "0.45 eV"}}}, "warnings": ["Nothing tests how far the two crystals would react in time, or whether this interface could be grown. Other faces, endings or oxygen contents can give very different values."], "substrate": {"formula": "Zr5Al3C", "space_group": "P6_3/mcm", "lattice_lengths_A": [8.297, 8.297, 5.617], "face": "(0001)", "cells_in_the_ending": 1, "outer_planes_before_relaxing": "Zr₃Al₃, Zr₂C at 1.4 Å, Zr₃Al₃ at 2.8 Å", "on_the_relaxed_bare_face": "each element's outermost atom lies at a depth of 0.0 Å for Al, 0.2 Å for Zr and 1.3 Å for C", "bare_work_function_eV": 4.23}, "film": {"formula": "MoP", "space_group": "P-6m2", "lattice_lengths_A": [3.229, 3.229, 3.18], "face": "(0001)", "cells_in_the_ending": 1, "outer_planes_before_relaxing": "Mo, P at 1.6 Å", "on_the_relaxed_bare_face": "each element's outermost atom lies at a depth of 0.0 Å for Mo and 1.4 Å for P", "note": "The lattice lengths are the unstrained crystal's, and the bare levels the strained film's.", "bare_work_function_eV": 4.27}, "fit": "7 cells of MoP(0001) on 1 of Zr₅Al₃C(0001), with [41-50] along [11-20], in 59.6 Å² and 101 atoms; the film is strained by −2.9% and −2.9% in the plane and +1.8% along its normal", "values": {"work_of_separation_J_per_m2": 4.59, "shortest_distance_across_A": 2.64, "contact_potential_eV": 0.04}, "standard_errors": {}, "definitions": {"work_of_separation_J_per_m2": "The energy to part the interface into two relaxed slabs, with the film still strained.", "shortest_distance_across_A": "The shortest distance between an atom of the substrate and one of the film.", "contact_potential_eV": "The film's work function less the substrate's, on the bare faces that join."}, "search": ["the learned potential PET-MAD, with D3's dispersion, relaxed 64 placings of 4 pairs of endings, and has a work of separation of 4.82 J/m² for this one", "Zr₅Al₃C ends, before relaxing and in one cell of its face, in Zr₃Al₃, Zr₂C at 1.4 Å, Zr₃Al₃ at 2.8 Å", "MoP ends, before relaxing and in one cell of its face, in Mo, P at 1.6 Å"], "other_endings": ["in the same DFT with Zr₅Al₃C ending in Zr₂C, Zr₃Al₃ at 1.4 Å, Zr₂C at 2.8 Å, which ranks 0.24 J/m² behind: contact potential +1.26 eV and work of separation 4.34 J/m², with a bare work function of 3.01 eV for Zr₅Al₃C and Mo–C nearest across (its joined cell's furthest atom, of Zr, moved 0.98 Å)", "in the same DFT with MoP ending in P, Mo at 1.6 Å, which ranks 0.56 J/m² behind: contact potential +1.92 eV and work of separation 4.00 J/m², with a bare work function of 6.16 eV for MoP and P–Al nearest across (its joined cell's furthest atom, of Zr, moved 0.67 Å)"], "bonding": "shortest distance across 2.64 Å (Mo–Al, the film's atom first); contacts within 1.17 times their covalent radii and 0.7 Å of both atoms' shortest: Mo–Al 15.1 per nm² at 2.64–2.91 Å, Mo–Zr 16.8 per nm² at 2.82–3.16 Å", "structure": {"cell_A": [[8.297, 0.0, 0.0], [-4.148, 7.185, 0.0], [0.0, 0.0, 40.32]], "symbols": "Zr Zr C Zr Zr Zr Al Al Al Zr Zr C Zr Zr Zr Al Al Al Zr Zr C Zr Zr Zr Al Al Al Zr Zr C Zr Zr Zr Al Al Al Zr Zr C Zr Zr Zr Al Al Al P Mo P Mo P Mo P Mo P Mo P Mo P Mo P Mo P Mo P Mo P Mo P Mo P Mo P Mo P Mo P Mo P Mo P Mo P Mo P Mo P Mo P Mo P Mo P Mo P Mo P Mo P Mo P Mo", "substrate_atoms": 45, "positions_from_the_learned_potential_A": [[4.16, 2.41, 7.2], [-0.02, 4.78, 7.2], [-4.15, 7.18, 8.22], [-3.12, 5.4, 8.64], [6.24, 0.0, 8.64], [1.03, 1.78, 8.64], [-1.67, 2.89, 8.59], [3.34, 0.0, 8.56], [2.48, 4.29, 8.56], [0.0, 4.8, 9.92], [4.14, 2.39, 9.92], [4.15, 7.18, 9.76], [-0.93, 1.62, 11.34], [1.87, 0.0, 11.34], [3.22, 5.57, 11.34], [-2.47, 4.29, 11.35], [4.95, 0.0, 11.35], [1.67, 2.9, 11.35], [4.15, 2.4, 12.72], [-0.0, 4.79, 12.72], [0.0, 0.0, 12.72], [-3.22, 5.58, 14.13], [2.29, 7.19, 14.13], [0.93, 1.61, 14.13], [-1.66, 2.88, 14.13], [-0.82, 7.19, 14.13], [2.49, 4.31, 14.13], [0.0, 4.79, 15.55], [4.14, 2.39, 15.57], [4.15, 7.18, 15.53], [7.33, 1.62, 16.91], [1.88, 0.02, 16.91], [3.23, 5.54, 16.9], [-2.39, 4.31, 16.96], [0.77, 7.11, 16.97], [1.61, 2.96, 16.97], [4.15, 2.4, 18.2], [-0.0, 4.79, 18.78], [4.15, 7.18, 18.32], [-3.16, 5.58, 19.58], [2.26, 7.13, 19.58], [0.89, 1.65, 19.58], [6.44, 2.83, 19.79], [3.38, 0.2, 19.78], [2.62, 4.15, 19.79], [2.36, 2.05, 33.12], [4.14, 2.39, 31.48], [2.37, 2.05, 29.88], [4.15, 2.39, 28.25], [2.37, 2.05, 26.62], [4.15, 2.39, 24.98], [2.41, 2.08, 23.27], [4.15, 2.39, 21.5], [-1.19, 6.15, 33.12], [0.59, 6.5, 31.48], [-1.19, 6.15, 29.88], [0.59, 6.5, 28.25], [-1.19, 6.15, 26.62], [0.59, 6.51, 25.03], [-1.18, 6.15, 23.39], [0.56, 6.43, 21.83], [4.14, 7.18, 33.12], [1.77, 0.34, 31.48], [4.15, 7.18, 29.88], [1.78, 0.34, 28.25], [4.15, 7.18, 26.62], [1.79, 0.35, 25.03], [4.15, 7.18, 23.41], [1.77, 0.3, 21.87], [-0.6, 3.07, 33.12], [1.18, 3.42, 31.48], [-0.6, 3.07, 29.88], [1.18, 3.42, 28.25], [-0.59, 3.07, 26.62], [1.2, 3.41, 25.03], [-0.59, 3.08, 23.39], [1.14, 3.49, 21.83], [4.74, 4.1, 33.12], [-1.78, 4.44, 31.48], [4.74, 4.1, 29.88], [-1.78, 4.44, 28.25], [4.74, 4.09, 26.62], [-1.79, 4.43, 25.03], [4.75, 4.06, 23.27], [-1.7, 4.45, 21.84], [1.77, 5.13, 33.12], [3.55, 5.47, 31.48], [1.78, 5.13, 29.88], [3.55, 5.47, 28.25], [1.78, 5.13, 26.62], [3.56, 5.46, 25.03], [1.77, 5.13, 23.39], [3.52, 5.5, 21.87], [5.33, 1.02, 33.12], [7.11, 1.36, 31.48], [5.33, 1.02, 29.88], [7.11, 1.36, 28.25], [5.33, 1.03, 26.62], [7.09, 1.37, 25.03], [5.29, 1.04, 23.27], [7.15, 1.38, 21.88]], "relaxed_positions_A": [[4.16, 2.41, 7.2], [-0.02, 4.78, 7.2], [-4.15, 7.18, 8.22], [-3.12, 5.4, 8.64], [6.24, 0.0, 8.64], [1.03, 1.78, 8.64], [-1.67, 2.89, 8.59], [3.34, 0.0, 8.56], [2.48, 4.29, 8.56], [0.0, 4.8, 9.92], [4.14, 2.39, 9.92], [4.15, 7.18, 9.76], [-0.93, 1.62, 11.34], [1.87, 0.0, 11.34], [3.22, 5.57, 11.34], [-2.47, 4.29, 11.35], [4.95, 0.0, 11.35], [1.67, 2.9, 11.35], [4.15, 2.4, 12.72], [0.0, 4.79, 12.72], [0.0, 0.0, 12.72], [-3.22, 5.58, 14.13], [2.29, 7.19, 14.13], [0.93, 1.61, 14.13], [-1.66, 2.88, 14.13], [-0.82, 7.19, 14.13], [2.49, 4.31, 14.13], [0.0, 4.78, 15.55], [4.14, 2.39, 15.57], [4.15, 7.19, 15.54], [7.34, 1.63, 16.89], [1.89, 0.01, 16.89], [3.22, 5.54, 16.89], [-2.43, 4.31, 16.96], [0.8, 7.12, 16.98], [1.63, 2.94, 16.98], [4.15, 2.39, 18.3], [-0.01, 4.8, 18.71], [4.14, 7.18, 18.36], [-3.19, 5.56, 19.6], [2.26, 7.16, 19.6], [0.92, 1.64, 19.6], [6.5, 2.85, 19.8], [3.36, 0.13, 19.81], [2.58, 4.19, 19.81], [2.37, 2.05, 33.2], [4.15, 2.39, 31.56], [2.37, 2.05, 29.96], [4.15, 2.39, 28.33], [2.37, 2.05, 26.71], [4.15, 2.39, 25.07], [2.42, 2.08, 23.35], [4.15, 2.39, 21.46], [-1.19, 6.16, 33.2], [0.59, 6.5, 31.56], [-1.18, 6.16, 29.96], [0.59, 6.5, 28.33], [-1.19, 6.15, 26.7], [0.6, 6.51, 25.1], [-1.18, 6.16, 23.47], [0.57, 6.43, 21.9], [4.15, 7.18, 33.2], [1.78, 0.34, 31.56], [4.15, 7.18, 29.96], [1.78, 0.34, 28.33], [4.15, 7.18, 26.69], [1.79, 0.36, 25.1], [4.15, 7.18, 23.47], [1.78, 0.3, 21.93], [-0.59, 3.08, 33.2], [1.18, 3.42, 31.56], [-0.59, 3.08, 29.96], [1.19, 3.42, 28.33], [-0.59, 3.07, 26.7], [1.2, 3.4, 25.1], [-0.6, 3.08, 23.47], [1.14, 3.47, 21.9], [4.74, 4.1, 33.2], [-1.78, 4.45, 31.56], [4.74, 4.1, 29.96], [-1.78, 4.44, 28.33], [4.74, 4.1, 26.71], [-1.8, 4.44, 25.1], [4.73, 4.04, 23.35], [-1.72, 4.46, 21.9], [1.78, 5.13, 33.2], [3.55, 5.47, 31.56], [1.78, 5.13, 29.96], [3.56, 5.47, 28.33], [1.77, 5.13, 26.7], [3.57, 5.45, 25.11], [1.77, 5.12, 23.48], [3.51, 5.49, 21.93], [5.33, 1.02, 33.2], [7.11, 1.37, 31.56], [5.33, 1.02, 29.96], [7.11, 1.37, 28.33], [5.33, 1.02, 26.71], [7.09, 1.36, 25.11], [5.28, 1.06, 23.35], [7.14, 1.4, 21.92]], "largest_force_eV_per_A": 0.05}, "run_times": ["structure search with the learned potential PET-MAD and D3 (101 atoms): 215 s on 16 vCPUs (AMD EPYC).", "r²SCAN+rVV10 relaxation of a slab in our DFT code, 7 runs (45 to 101 atoms): 59 to 240 s each on 16 vCPUs (Intel Xeon).", "r²SCAN+rVV10 single point of a slab in our DFT code, 7 runs (45 to 101 atoms): 46 to 668 s each on 16 vCPUs (AMD EPYC, Intel Xeon)."]}